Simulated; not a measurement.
{"material": "amorphous Si₅₅Al₄₅ oxynitride with 46% N", "family": "silicate glasses and oxynitrides", "design": {"base": "Si", "second": "Al", "second_percent": 45, "third": null, "third_percent": 0, "fourth": null, "fourth_percent": 0, "nitrogen": 46}, "nominal_atomic_percent": {"Al": 18.42, "N": 27.17, "O": 31.9, "Si": 22.51}, "method": "One cell of this glass, which learned potentials quenched from the melt and DFT then relaxed. One cell's values scatter about the glass's. Springs kept the hot anions from pairing. So fast a quench leaves more disorder than a real glass has, and the composition may really crystallise or unmix. VASP then calculated the cells in r²SCAN+rVV10 at one k-point, without spin. A cell counts as relaxed if no force is over 0.15 eV/Å. A learned potential proposes how the ions follow a strain or a field, and directions in which it slides are pinned. That can leave one cell's modulus a fifth too high. The moduli are Voigt's averages, an upper bound. Neighbours are counted within 1.32 times the cation's usual distance to its three nearest anions, and their means are over the cations. The mean bond length averages each kind of bond's median. The formation energy is from the elements' crystals and molecules, whose runs had their own cutoff and k-meshes, with no correction. The electrons' responses are plain r²SCAN's. The spectrum is of independent electrons on a finer mesh, with the empty bands raised by HSE06's shift. Tauc's line is fitted where α is 30,000 to 200,000 per cm, and no gap is given where it ends well below the cells' lowest transitions. The index is at 633 nm, from ε∞ in a finite field, with that spectrum's dispersion.", "check_against_measurements": {"summary": "Against measurements on dense films and bulk glasses of oxides and oxynitrides, this method's mean error, and its root-mean-square error in a change, were: density 1% low and 5% (45 cases); Young's modulus 18% low and 21% (29 cases); index 1% high and 3% (34 cases); dielectric constant κ 3% low and 37% (76 cases); Tauc gap 13% low and 23% (31 cases, and 1 with no value). Over amorphous materials of all sorts, they were 1% high and 2% for 50 bond lengths, and 1% high and 13% for 53 coordination numbers. No formation energy or thermal conductivity was compared.", "properties": {"density": {"bar": "met", "least_change_taken_as_resolved": "12%"}, "Young's modulus": {"bar": "missed, with an error in a change of 21% (23% among films), against a bar of 11% and 64% for predicting no change", "least_change_taken_as_resolved": "26%"}, "refractive index": {"bar": "missed, with an error in a change of 4.1% among films, against a bar of 3.5% and 19% for predicting no change", "least_change_taken_as_resolved": "7%"}, "dielectric constant κ": {"bar": "missed, with an error in a change of 37% (45% among films), against a bar of 15% and 90% for predicting no change", "least_change_taken_as_resolved": "45%"}, "Tauc gap": {"bar": "missed, with an error in a change of 23%, against a bar of 9% and 39% for predicting no change", "least_change_taken_as_resolved": "26%"}, "mean bond length": {"bar": "missed, with an error in a change of 2.7% among films, against a bar of 2% and 22% for predicting no change", "least_change_taken_as_resolved": "4%"}, "mean coordination number": {"bar": "missed, with an error in a change of 13% (15% among films), against a bar of 10% and 69% for predicting no change", "least_change_taken_as_resolved": "17%"}}}, "atoms_in_the_cell": {"Al": 18, "N": 28, "O": 33, "Si": 24}, "density_g_per_cm3": 2.789, "youngs_modulus_gpa": 156.298, "mean_coordination": 4.0, "mean_bond_length_angstrom": 1.749, "formation_energy_ev_per_atom": -2.101, "static_dielectric_constant": 6.959, "refractive_index": 1.78, "tauc_gap_ev": 5.244, "bulk_modulus_gpa": 104.33, "shear_modulus_gpa": 62.503, "electronic_dielectric_constant": 3.099, "hse06_gap_between_levels_at_gamma_ev": 4.185, "failures": [], "structure_from_the_learned_potential": {"cubic_cell_side_angstrom": 10.743, "positions_angstrom": {"Al": [[4.298, 4.672, 7.424], [4.219, 9.95, 8.715], [0.223, 9.066, 7.992], [7.798, 6.356, 7.565], [3.119, 7.185, 7.791], [1.822, 10.439, 10.275], [0.125, 6.481, 8.307], [6.027, 3.919, 4.124], [1.204, 4.852, 4.739], [7.728, 1.131, 0.155], [7.064, 5.997, 1.795], [5.133, 2.312, 8.051], [5.431, 0.206, 6.03], [5.687, 3.102, 1.278], [2.197, 6.697, 2.704], [2.138, 2.878, 6.127], [0.306, 0.835, 7.524], [0.286, 3.07, 2.504]], "N": [[8.213, 4.055, 9.7], [0.247, 4.735, 3.192], [10.224, 3.083, 0.777], [2.642, 3.757, 4.608], [0.645, 4.081, 6.336], [1.477, 8.788, 0.15], [3.446, 6.734, 0.072], [1.636, 1.1, 6.246], [4.28, 2.178, 0.434], [5.606, 3.985, 8.529], [9.468, 5.75, 7.504], [3.209, 8.247, 2.33], [9.779, 10.21, 7.205], [9.712, 9.9, 3.037], [1.354, 7.606, 7.213], [4.967, 3.201, 2.92], [3.678, 10.028, 10.585], [5.641, 7.135, 1.822], [5.892, 4.891, 0.547], [6.207, 0.338, 0.784], [1.605, 1.457, 10.705], [3.409, 5.33, 2.342], [8.611, 3.078, 7.007], [10.319, 2.119, 8.797], [0.814, 6.138, 9.974], [9.13, 6.982, 3.572], [8.779, 5.381, 1.428], [7.102, 6.606, 5.903]], "O": [[8.399, 8.965, 5.136], [8.52, 0.827, 5.32], [7.527, 2.741, 1.083], [5.26, 4.729, 5.481], [9.651, 8.208, 0.738], [2.959, 5.519, 8.473], [3.619, 3.003, 7.234], [7.702, 1.513, 9.194], [4.877, 7.393, 4.426], [7.494, 0.624, 3.04], [7.334, 2.905, 4.537], [6.855, 6.313, 8.994], [1.844, 6.664, 4.56], [9.155, 0.169, 0.555], [4.344, 6.426, 6.762], [0.582, 6.863, 1.809], [4.089, 8.31, 8.543], [4.005, 10.59, 7.1], [6.977, 5.383, 3.536], [2.48, 4.052, 10.545], [6.816, 10.07, 6.663], [5.455, 9.599, 3.111], [2.186, 2.861, 2.144], [2.542, 9.223, 5.438], [6.185, 1.778, 6.595], [5.04, 0.8, 9.088], [9.041, 4.82, 5.098], [0.14, 8.531, 4.972], [10.252, 7.995, 9.145], [10.035, 1.869, 3.328], [7.588, 9.08, 1.74], [4.138, 0.542, 4.872], [1.249, 10.394, 8.6]], "Si": [[3.388, 3.795, 3.129], [9.749, 4.394, 6.517], [10.063, 5.932, 2.466], [4.767, 0.635, 0.02], [9.119, 9.535, 1.431], [8.734, 3.91, 0.584], [2.689, 2.637, 0.563], [6.597, 10.272, 2.208], [3.068, 8.411, 0.613], [1.512, 7.977, 5.529], [6.591, 4.816, 9.602], [4.547, 5.97, 1.182], [5.438, 6.377, 5.543], [7.652, 2.246, 5.912], [2.888, 0.05, 5.812], [8.667, 2.711, 8.676], [8.396, 10.098, 6.286], [0.156, 2.168, 10.332], [9.031, 0.677, 3.593], [2.39, 5.591, 10.043], [0.261, 7.613, 0.011], [9.555, 8.555, 4.092], [8.1, 6.021, 4.608], [4.803, 8.099, 2.942]]}}, "structure_relaxed_by_dft": {"cubic_cell_side_angstrom": 10.739, "positions_angstrom": {"Al": [[4.291, 4.665, 7.418], [4.218, 9.956, 8.708], [0.214, 9.062, 7.981], [7.797, 6.372, 7.576], [3.121, 7.18, 7.794], [1.822, 10.432, 10.257], [0.137, 6.461, 8.303], [6.034, 3.917, 4.132], [1.207, 4.856, 4.744], [7.727, 1.117, 0.144], [7.062, 5.998, 1.804], [5.13, 2.311, 8.046], [5.422, 0.212, 6.018], [5.69, 3.106, 1.288], [2.181, 6.685, 2.705], [2.136, 2.879, 6.127], [0.297, 0.844, 7.517], [0.298, 3.068, 2.505]], "N": [[8.21, 4.057, 9.702], [0.26, 4.738, 3.189], [10.229, 3.087, 0.777], [2.646, 3.761, 4.615], [0.644, 4.088, 6.337], [1.478, 8.778, 0.132], [3.442, 6.731, 0.065], [1.617, 1.104, 6.225], [4.29, 2.174, 0.45], [5.61, 3.984, 8.521], [9.462, 5.757, 7.501], [3.204, 8.231, 2.326], [9.763, 10.214, 7.216], [9.724, 9.897, 3.025], [1.355, 7.598, 7.216], [4.964, 3.204, 2.928], [3.68, 10.018, 10.584], [5.636, 7.127, 1.83], [5.892, 4.89, 0.55], [6.211, 0.312, 0.777], [1.61, 1.455, 10.696], [3.397, 5.325, 2.331], [8.602, 3.089, 7.002], [10.316, 2.126, 8.789], [0.805, 6.125, 9.982], [9.124, 6.988, 3.567], [8.769, 5.375, 1.436], [7.1, 6.623, 5.907]], "O": [[8.397, 8.977, 5.125], [8.517, 0.829, 5.318], [7.523, 2.73, 1.078], [5.274, 4.722, 5.496], [9.648, 8.197, 0.733], [2.945, 5.508, 8.466], [3.614, 2.994, 7.234], [7.697, 1.514, 9.183], [4.86, 7.385, 4.432], [7.498, 0.614, 3.039], [7.34, 2.897, 4.524], [6.853, 6.32, 9.005], [1.842, 6.657, 4.56], [9.15, 0.157, 0.543], [4.337, 6.414, 6.762], [0.582, 6.864, 1.814], [4.097, 8.318, 8.521], [3.995, 10.609, 7.099], [6.97, 5.387, 3.544], [2.482, 4.041, 10.541], [6.802, 10.067, 6.657], [5.459, 9.588, 3.119], [2.184, 2.857, 2.15], [2.548, 9.219, 5.438], [6.182, 1.779, 6.591], [5.038, 0.806, 9.09], [9.034, 4.831, 5.095], [0.141, 8.522, 4.979], [10.249, 7.984, 9.132], [10.041, 1.869, 3.33], [7.594, 9.066, 1.751], [4.128, 0.547, 4.862], [1.239, 10.391, 8.59]], "Si": [[3.391, 3.8, 3.136], [9.743, 4.404, 6.515], [10.058, 5.929, 2.466], [4.769, 0.63, 0.029], [9.123, 9.526, 1.427], [8.733, 3.905, 0.589], [2.696, 2.626, 0.568], [6.597, 10.258, 2.208], [3.061, 8.401, 0.611], [1.517, 7.973, 5.535], [6.585, 4.815, 9.6], [4.543, 5.968, 1.179], [5.439, 6.377, 5.548], [7.651, 2.249, 5.908], [2.876, 0.058, 5.806], [8.662, 2.719, 8.674], [8.387, 10.098, 6.288], [0.173, 2.191, 10.317], [9.035, 0.674, 3.589], [2.383, 5.581, 10.043], [0.257, 7.612, 10.731], [9.558, 8.558, 4.086], [8.095, 6.037, 4.611], [4.794, 8.093, 2.946]]}}, "run_times": ["melt and quench on the learned potential PET-MAD-S 1.6 (with VASP's single points, to correct its pressure), 6 runs (100 to 105 atoms): 5,376 to 6,246 s each on 4 vCPUs (AMD EPYC).", "r²SCAN+rVV10 relaxation in VASP, 6 runs (100 to 105 atoms): 241 to 412 s each on 16 vCPUs (AMD EPYC, Intel Xeon).", "r²SCAN response to a field in VASP, 4 runs (100 to 105 atoms): 430 to 1,194 s each on 16 vCPUs (AMD EPYC, Intel Xeon).", "r²SCAN+rVV10 force constants in VASP, 4 runs (100 to 105 atoms): 381 to 483 s each on 16 vCPUs (AMD EPYC, Intel Xeon).", "r²SCAN+rVV10 elastic constants in VASP, 6 runs (100 to 105 atoms): 684 to 1,093 s each on 16 vCPUs (AMD EPYC).", "HSE06 levels in VASP, 4 runs (100 to 105 atoms): 106 to 130 s each on 16 vCPUs (AMD EPYC, Intel Xeon).", "r²SCAN optical spectrum in VASP, 4 runs (100 to 105 atoms): 432 to 658 s each on 16 vCPUs (AMD EPYC, Intel Xeon)."]}